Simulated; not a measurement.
{"formula": "Ta2NbTe2Se4", "space_group": "P3m1", "property": "Bader charges", "method": {"name": "r²SCAN+rVV10, with Bader's analysis of the density", "program": "our DFT code", "known_error": "In our tests on over 100 crystals, our DFT code's and VASP's mean charges of an element differed by 0.01 e in the median, and by about 0.3 e at most, in perchlorates, where our DFT code's match a calculation with all the electrons."}, "notes": ["A Bader charge is not an oxidation state: in a salt it's usually smaller, and in an alloy it also counts how the atoms share the space.", "Our own script averages the atoms' charges, and gives any maximum of the density on a bond between two like atoms of a non-metal or metalloid to those atoms.", "Electrons between the atoms, as in an electride, count as an atom's unless the density has a maximum there.", "The values leave out spin–orbit coupling.", "The remaining notes are on the crystal's structure and ground state.", "r²SCAN+rVV10 can give a metal moments that are too large, or that the real one lacks, and can choose the wrong order."], "caution": "The crystal's structure or ground state is in some doubt; see the notes after the results.", "structure": {"cell": {"a": 3.519, "c": 20.756}, "sites": [["Ta", "1a", 0, 0, 0], ["Ta", "1b", "1/3", "2/3", 0.3113], ["Nb", "1a", 0, 0, 0.6412], ["Te", "1b", "1/3", "2/3", 0.5499], ["Te", "1b", "1/3", "2/3", 0.7327], ["Se", "1a", 0, 0, 0.2321], ["Se", "1a", 0, 0, 0.3907], ["Se", "1b", "1/3", "2/3", 0.0793], ["Se", "1b", "1/3", "2/3", 0.9206]], "relaxed_in": "r²SCAN+rVV10", "starting_structure": "a calculated one from the Alexandria database"}, "values": {"mean_charges_e": {"Ta": 1.66, "Nb": 1.14, "Te": -0.55, "Se": -0.84}, "mean_basin_volumes_Å3": {"Ta": 14.3, "Nb": 15.3, "Te": 32.9, "Se": 28.2}}, "ground_state": {"method": "r²SCAN+rVV10", "program": "our DFT code", "energy_above_hull_meV_per_atom": 37, "magnetic_order": "antiferromagnetic", "kind_of_order_is_decided_in_this_method": false}, "notes_on_the_results": {"notes": ["The remaining notes are on the crystal's structure and ground state.", "The magnetic order is undecided, since the lowest states are too close to rank with confidence."]}, "run_times": {"this_property": ["Our DFT code, r²SCAN+rVV10 single point with Bader charges (18 atoms, 225 k-points, spin-polarised): 2.2 min on 16 vCPUs (AMD EPYC)."]}}